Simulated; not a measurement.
{"formula": "ScCoGe", "space_group": "P4/nmm", "property": "Bader charges", "method": {"name": "r²SCAN, with Bader's analysis of the density", "program": "our DFT code", "known_error": "In our tests on over 100 crystals, our DFT code's and VASP's mean charges of an element differed by 0.01 e in the median, and by about 0.3 e at most, in perchlorates, where our DFT code's match a calculation with all the electrons."}, "notes": ["A Bader charge is not an oxidation state: in a salt it's usually smaller, and in an alloy it also counts how the atoms share the space.", "Our own script averages the atoms' charges, and gives any maximum of the density on a bond between two like atoms of a non-metal or metalloid to those atoms.", "Electrons between the atoms, as in an electride, count as an atom's unless the density has a maximum there.", "The remaining notes are on the crystal's structure and ground state.", "r²SCAN puts the magnetic metals Cr, Fe and Co too low in energy beside many of their compounds, so one that has been made can seem unstable, most of all where that element is among its competing phases.", "r²SCAN can give a metal moments that are too large, or that the real one lacks, and can choose the wrong order."], "caution": "The crystal's structure or ground state is in some doubt; see the notes after the results.", "values": {"mean_charges_e": {"Sc": 1.54, "Co": -0.42, "Ge": -1.12}, "mean_basin_volumes_Å3": {"Sc": 11.5, "Co": 13.3, "Ge": 23.1}}, "structure": {"origin_choice": 2, "cell": {"a": 3.889, "c": 6.328}, "sites": [["Sc", "2c", 0.25, 0.25, 0.3074], ["Co", "2a", 0.75, 0.25, 0], ["Ge", "2c", 0.25, 0.25, 0.7721]], "relaxed_in": "r²SCAN", "starting_structure": "a calculated one from the Alexandria database"}, "ground_state": {"method": "r²SCAN", "program": "our DFT code", "energy_above_hull_meV_per_atom": 39, "magnetic_order": "antiferromagnetic"}, "notes_on_the_results": {"notes": ["The remaining notes are on the crystal's structure and ground state.", "The crystal lies 39 meV per atom above another structure of this formula, one from the Materials Project in space group Pnma."]}, "run_times": {"this_property": ["Our DFT code, r²SCAN single point with Bader charges (6 atoms, 968 k-points, spin-polarised): 3.0 min on 4 vCPUs (Intel Xeon)."]}}